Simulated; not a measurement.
{"formula": "MgPt6Bi", "space_group": "P4/mmm", "property": "plasma frequency and Fermi velocity", "method": {"name": "r²SCAN", "program": "The DFT code and BoltzTraP2 26.3.1", "known_error": "In our tests on 28 metals, its plasma frequencies missed the measured ones by 13% in the median and were mostly too high, most of all in the magnets Fe and FeSn, at 1.7 and 2.6 times the measured."}, "notes": ["BoltzTraP2 interpolated the bands from 2465 irreducible k-points. The sums over the Fermi surface are at 300 K, without spin–orbit coupling. The plasma frequency is Drude's, unscreened. All electrons are taken to have one mean free path λ, which isn't calculated. Correlations that make electrons heavier are left out."], "structure": {"cell": {"a": 4.011, "c": 8.12}, "sites": [["Mg", "1a", 0, 0, 0], ["Pt", "1c", 0.5, 0.5, 0], ["Pt", "1d", 0.5, 0.5, 0.5], ["Pt", "4i", 0, 0.5, 0.2347], ["Bi", "1b", 0, 0, 0.5]], "relaxed_in": "r²SCAN", "starting_structure": "a calculated one from the Alexandria database"}, "values": {"plasma_frequency_eV": 3.24, "rms_fermi_velocity_1e5_m_per_s": 3.63, "resistivity_times_mean_free_path_1e-16_ohm_m2": 19.2, "lowest_plasma_frequency_eV": 3.13, "highest_plasma_frequency_eV": 3.29, "resistivity_times_mean_free_path_along_best_axis_1e-16_ohm_m2": 18.5, "resistivity_times_mean_free_path_along_worst_axis_1e-16_ohm_m2": 20.9}, "ground_state": {"method": "r²SCAN", "program": "dft", "energy_above_hull_meV_per_atom": 43, "magnetic_order": "none"}, "notes_on_the_results": {"notes": ["The plasma frequency is 3.29 eV in the ab plane and 3.13 along c, with a root mean square of 3.24. On their own k-mesh, these sums have 0.50 states per eV and atom at the Fermi level.", "The resistivity times λ is 18.5 × 10⁻¹⁶ Ω m² in the ab plane and 20.9 along c, with a harmonic mean of 19.2."]}, "run_times": {"this_property": ["r²SCAN single point with band energies, 2 runs (8 atoms, 384 k-points): 15 s (bands at 65 k-points) and 17 s (bands at 160 k-points) on 4 vCPUs (AMD EPYC).", "r²SCAN single point with band energies, 8 runs (8 atoms, 384 k-points): from 9 s (bands at 369 k-points) to 21 s (bands at 1,232 k-points) on 16 vCPUs (AMD EPYC), summing to 2.1 min.", "BoltzTraP2, band interpolation and Boltzmann transport, 5 runs (8 atoms, 7 bands): from 3 s (65 irreducible k-points) to 39 s (2,465 irreducible k-points) on 4 vCPUs (AMD EPYC), summing to 58 s.", "Together these used 39 vCPU-minutes."]}}